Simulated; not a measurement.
{"material": "monolayer MoSi₂N₄ on TiN(110)", "family": "contacts to monolayer semiconductors", "design": {"channel": "MoSi2N4", "contact": "TiN", "face": "(110)"}, "system": "monolayer MoSi₂N₄ on TiN(110)", "channel": "MoSi₂N₄", "contact": "TiN", "contact_structure": "rock salt", "contact_face": "(110)", "method": "One unstrained sheet on a slab of the contact, relaxed in r²SCAN+rVV10 by our DFT code, with 0.1 eV of Gaussian smearing, from a structure that the learned potential PET-MAD had chosen and relaxed. The free sheet's HSE06 band edges, with spin–orbit shifts from r²SCAN in VASP, are placed by the electrostatic potential at the sheet's innermost atoms. The values are the cells' weighted mean.", "check_against_measurements": {"summary": "Against published spectra of 18 monolayers on clean conductors (such as those of Bruix et al.), hole barriers were 0.20 eV off (root mean square, and 0.64 at worst), and the change from one channel to another 0.13 eV off, while three monolayer transistors' electron barriers (Xing et al. and Liu et al.) were 0.16 to 0.63 eV under the calculated ones. The change from one contact to another is much less sure: in those spectra it was 0.23 eV off, no better than predicting no change (0.20), and in devices, mostly of thicker flakes that were calculated as one sheet, it was 0.34 eV off against 0.42, a gain that rests on one laboratory's series, with only 5 of 14 large calculated changes measured at half their size or more. One more measured contact gave no result, as its relaxation didn't settle. A later comparison, with one spectrum each of MoSSe, WSSe, PtTe₂, phosphorene, arsenene and PbI₂ (such as that of Sakano et al.), was worse: their hole barriers were 0.38 eV off (0.73 for phosphorene), and a change of channel 0.41 eV, against 0.73 for predicting none. Beyond those, only the dichalcogenides of Mo and W, PtSe₂, InSe and GaSe were compared. The other properties, the metallic compounds and most of the other contacts weren't.", "properties": {"electron barrier": {"bar": "missed, with an error of 0.23 eV in a change of contact in spectra, against 0.20 for predicting no change, though it met the bar in devices and, over all the spectra, for a change of channel", "least_change_taken_as_resolved": "0.45 eV"}, "hole barrier": {"bar": "missed, with an error of 0.23 eV in a change of contact in spectra, against 0.20 for predicting no change, though it met the bar in devices and, over all the spectra, for a change of channel", "least_change_taken_as_resolved": "0.45 eV"}}, "failed": {"a barrier's change between two contacts, against spectra": "an error in a change of 0.23 eV, against a bar of 0.40 and 0.20 for predicting no change, though it beat that against devices"}}, "limits": "This is an ideal, clean and static contact to an undoped sheet, unlike a metal that is evaporated straight onto one. The free sheet's edges are moved rigidly, which leaves out the contact's screening of the gap and the mixing of their states. Barriers read from transistors can be far lower. Only pure Fe, Co and Ni have spin, and no charge density wave is looked for, though a contact's free top layer can relax into one. The sheet can shift one thin slab's work function by up to about 0.3 eV.", "definitions": "The electron barrier is the sheet's conduction edge less the Fermi level, and the hole barrier the Fermi level less its valence edge. The spacing is between the two facing planes of atoms. The work of separation parts the two without letting either relax.", "free_sheet": {"structure": "MoSi₂N₄ type (α₁)", "lattice_A": [2.889, 2.889], "ionisation_energy_eV": 5.873, "electron_affinity_eV": 3.496}, "values": {"electron_barrier_eV": -0.048, "hole_barrier_eV": 2.425, "work_function_of_slab_underside_eV": 3.078, "vacuum_level_change_on_adding_sheet_eV": 0.33, "rigid_work_of_separation_J_per_m2": 0.751, "spacing_between_outer_planes_A": 2.651}, "cells": [{"contact_thickness": "6 planes", "contact_strains": [-0.0129, -0.0328], "area_A2": 72.3, "weight": 0.5, "values": {"electron_barrier_eV": -0.048, "hole_barrier_eV": 2.425, "work_function_of_slab_underside_eV": 3.015, "vacuum_level_change_on_adding_sheet_eV": 0.393, "rigid_work_of_separation_J_per_m2": 0.759, "spacing_between_outer_planes_A": 2.65}, "largest_force_eV_per_A": 0.016, "structure_from_learned_potential": {"cell_A": [[0.0, 5.004, 0.0], [-14.446, 0.0, 0.0], [0.0, 0.0, 31.039]], "symbols": ["Mo", "N", "Si", "N", "N", "Si", "N", "Mo", "N", "Si", "N", "N", "Si", "N", "Mo", "N", "Si", "N", "N", "Si", "N", "Mo", "N", "Si", "N", "N", "Si", "N", "Mo", "N", "Si", "N", "N", "Si", "N", "Mo", "N", "Si", "N", "N", "Si", "N", "Mo", "N", "Si", "N", "N", "Si", "N", "Mo", "N", "Si", "N", "N", "Si", "N", "Mo", "N", "Si", "N", "N", "Si", "N", "Mo", "N", "Si", "N", "N", "Si", "N", "Ti", "Ti", "Ti", "Ti", "Ti", "Ti", "N", "N", "N", "N", "N", "N", "Ti", "Ti", "Ti", "Ti", "Ti", "Ti", "N", "N", "N", "N", "N", "N", "Ti", "Ti", "Ti", "Ti", "Ti", "Ti", "N", "N", "N", "N", "N", "N", "Ti", "Ti", "Ti", "Ti", "Ti", "Ti", "N", "N", "N", "N", "N", "N", "Ti", "Ti", "Ti", "Ti", "Ti", "Ti", "N", "N", "N", "N", "N", "N", "Ti", "Ti", "Ti", "Ti", "Ti", "Ti", "N", "N", "N", "N", "N", "N"], "positions_A": [[-21.867, 3.234, 20.547], [-21.868, 4.908, 21.802], [-21.868, 4.908, 23.537], [-20.422, 4.074, 24.039], [-21.896, 4.893, 19.302], [-21.863, 4.909, 17.622], [-20.434, 4.099, 17.083], [-23.316, 5.745, 20.543], [-23.314, 7.412, 21.798], [-23.314, 7.41, 23.534], [-21.868, 6.577, 24.039], [-23.309, 7.424, 19.254], [-23.299, 7.4, 17.548], [-21.844, 6.552, 17.073], [-18.979, 3.245, 20.543], [-18.977, 4.909, 21.797], [-18.978, 4.908, 23.535], [-17.533, 4.074, 24.036], [-18.951, 4.922, 19.238], [-18.965, 4.902, 17.522], [-17.497, 4.03, 17.0], [-20.417, 5.74, 20.536], [-20.422, 7.41, 21.8], [-20.423, 7.41, 23.536], [-18.978, 6.576, 24.039], [-20.406, 7.408, 19.272], [-20.427, 7.424, 17.57], [-18.985, 6.593, 16.937], [-16.085, 3.234, 20.534], [-16.087, 4.907, 21.794], [-16.088, 4.906, 23.53], [-14.643, 4.072, 24.032], [-16.088, 4.89, 19.279], [-16.089, 4.913, 17.588], [-14.655, 4.112, 16.944], [-17.533, 5.737, 20.543], [-17.533, 7.408, 21.799], [-17.534, 7.409, 23.534], [-16.087, 6.575, 24.034], [-17.565, 7.406, 19.289], [-17.534, 7.396, 17.603], [-16.104, 6.575, 17.114], [-13.201, 3.242, 20.537], [-13.2, 4.909, 21.791], [-13.201, 4.907, 23.528], [-11.756, 4.073, 24.032], [-13.218, 4.916, 19.26], [-13.185, 4.902, 17.564], [-11.753, 4.063, 17.087], [-14.643, 5.747, 20.53], [-14.644, 7.411, 21.789], [-14.644, 7.409, 23.528], [-13.2, 6.575, 24.032], [-14.613, 7.433, 19.228], [-14.639, 7.415, 17.509], [-13.169, 6.56, 16.954], [-10.307, 3.244, 20.532], [-10.312, 4.91, 21.793], [-10.312, 4.907, 23.531], [-8.867, 4.074, 24.038], [-10.281, 4.917, 19.239], [-10.311, 4.918, 17.518], [-8.848, 4.067, 16.932], [-11.752, 5.737, 20.533], [-11.756, 7.41, 21.794], [-11.756, 7.409, 23.529], [-10.312, 6.575, 24.035], [-11.767, 7.397, 19.289], [-11.752, 7.421, 17.605], [-10.323, 6.609, 17.017], [-2.461, 3.358, 14.494], [0.002, -0.052, 14.453], [-4.765, 1.674, 14.507], [-9.614, 3.345, 14.443], [-7.223, 0.01, 14.412], [-12.057, 1.658, 14.442], [-3.626, 0.018, 14.49], [-1.178, 1.655, 14.486], [-6.021, 3.315, 14.483], [-10.837, -0.005, 14.506], [-8.444, 1.673, 14.489], [-13.224, 3.328, 14.487], [-2.394, 0.847, 13.141], [-14.456, 2.489, 13.134], [-4.822, 4.164, 13.129], [-9.639, 0.837, 13.129], [-7.217, 2.496, 13.129], [-12.031, 4.165, 13.127], [-3.606, 2.506, 13.083], [-1.213, 4.158, 13.096], [-6.002, 0.84, 13.092], [-10.834, 2.497, 13.09], [-8.42, 4.172, 13.082], [-13.249, 0.819, 13.088], [-2.408, 3.336, 11.565], [-14.446, 5.004, 11.565], [-4.816, 1.668, 11.565], [-9.631, 3.336, 11.565], [-7.223, 0.0, 11.565], [-12.039, 1.668, 11.565], [-3.612, 5.004, 11.527], [-1.204, 1.668, 11.527], [-6.019, 3.336, 11.527], [-10.835, 0.0, 11.527], [-8.427, 1.668, 11.527], [-13.243, 3.336, 11.527], [-2.408, 0.834, 9.991], [-14.446, 2.502, 9.991], [-4.816, 4.17, 9.991], [-9.631, 0.834, 9.991], [-7.223, 2.502, 9.991], [-12.039, 4.17, 9.991], [-3.612, 2.502, 10.037], [-1.204, 4.17, 10.037], [-6.019, 0.834, 10.037], [-10.835, 2.502, 10.037], [-8.427, 4.17, 10.037], [-13.243, 0.834, 10.037], [-2.408, 3.336, 8.443], [-14.446, 5.004, 8.443], [-4.816, 1.668, 8.443], [-9.631, 3.336, 8.443], [-7.223, 5.004, 8.443], [-12.039, 1.668, 8.443], [-3.612, 0.0, 8.484], [-1.204, 1.668, 8.484], [-6.019, 3.336, 8.484], [-10.835, 0.0, 8.484], [-8.427, 1.668, 8.484], [-13.243, 3.336, 8.484], [-2.408, 0.834, 7.163], [-14.446, 2.502, 7.163], [-4.816, 4.17, 7.163], [-9.631, 0.834, 7.163], [-7.223, 2.502, 7.163], [-12.039, 4.17, 7.163], [-3.612, 2.502, 7.0], [-1.204, 4.17, 7.0], [-6.019, 0.834, 7.0], [-10.835, 2.502, 7.0], [-8.427, 4.17, 7.0], [-13.243, 0.834, 7.0]]}, "structure_after_dft": {"cell_A": [[0.0, 5.004, 0.0], [-14.446, 0.0, 0.0], [0.0, 0.0, 31.039]], "symbols": ["Mo", "N", "Si", "N", "N", "Si", "N", "Mo", "N", "Si", "N", "N", "Si", "N", "Mo", "N", "Si", "N", "N", "Si", "N", "Mo", "N", "Si", "N", "N", "Si", "N", "Mo", "N", "Si", "N", "N", "Si", "N", "Mo", "N", "Si", "N", "N", "Si", "N", "Mo", "N", "Si", "N", "N", "Si", "N", "Mo", "N", "Si", "N", "N", "Si", "N", "Mo", "N", "Si", "N", "N", "Si", "N", "Mo", "N", "Si", "N", "N", "Si", "N", "Ti", "Ti", "Ti", "Ti", "Ti", "Ti", "N", "N", "N", "N", "N", "N", "Ti", "Ti", "Ti", "Ti", "Ti", "Ti", "N", "N", "N", "N", "N", "N", "Ti", "Ti", "Ti", "Ti", "Ti", "Ti", "N", "N", "N", "N", "N", "N", "Ti", "Ti", "Ti", "Ti", "Ti", "Ti", "N", "N", "N", "N", "N", "N", "Ti", "Ti", "Ti", "Ti", "Ti", "Ti", "N", "N", "N", "N", "N", "N", "Ti", "Ti", "Ti", "Ti", "Ti", "Ti", "N", "N", "N", "N", "N", "N"], "positions_A": [[-21.856, 3.231, 20.572], [-21.856, 4.904, 21.81], [-21.856, 4.905, 23.544], [-20.41, 4.071, 24.039], [-21.872, 4.895, 19.348], [-21.858, 4.902, 17.648], [-20.425, 4.087, 17.133], [-23.304, 5.742, 20.57], [-23.303, 7.409, 21.809], [-23.301, 7.408, 23.544], [-21.856, 6.574, 24.04], [-23.3, 7.414, 19.313], [-23.294, 7.395, 17.586], [-21.844, 6.55, 17.124], [-18.968, 3.241, 20.566], [-18.966, 4.906, 21.807], [-18.966, 4.905, 23.542], [-17.521, 4.071, 24.037], [-18.954, 4.914, 19.302], [-18.962, 4.899, 17.57], [-17.501, 4.042, 17.076], [-20.408, 5.738, 20.565], [-20.408, 7.405, 21.809], [-20.411, 7.407, 23.544], [-18.966, 6.573, 24.039], [-20.402, 7.404, 19.323], [-20.419, 7.414, 17.599], [-18.977, 6.582, 17.019], [-16.075, 3.232, 20.562], [-16.074, 4.902, 21.805], [-16.077, 4.905, 23.54], [-14.632, 4.071, 24.037], [-16.076, 4.894, 19.331], [-16.08, 4.909, 17.616], [-14.638, 4.097, 17.039], [-17.522, 5.736, 20.568], [-17.522, 7.407, 21.807], [-17.522, 7.407, 23.541], [-16.076, 6.573, 24.036], [-17.54, 7.402, 19.332], [-17.524, 7.395, 17.619], [-16.086, 6.571, 17.157], [-13.189, 3.24, 20.567], [-13.189, 4.908, 21.806], [-13.188, 4.906, 23.54], [-11.744, 4.071, 24.037], [-13.196, 4.91, 19.32], [-13.178, 4.899, 17.603], [-11.745, 4.061, 17.135], [-14.632, 5.744, 20.562], [-14.632, 7.408, 21.804], [-14.632, 7.407, 23.54], [-13.188, 6.574, 24.037], [-14.616, 7.419, 19.3], [-14.629, 7.411, 17.566], [-13.166, 6.564, 17.042], [-10.296, 3.24, 20.564], [-10.299, 4.905, 21.807], [-10.299, 4.906, 23.543], [-8.855, 4.072, 24.04], [-10.284, 4.909, 19.305], [-10.305, 4.912, 17.569], [-8.847, 4.064, 17.024], [-11.741, 5.735, 20.565], [-11.742, 7.407, 21.807], [-11.743, 7.408, 23.541], [-10.299, 6.573, 24.039], [-11.749, 7.399, 19.34], [-11.743, 7.416, 17.633], [-10.312, 6.594, 17.084], [-2.429, 3.365, 14.405], [-0.009, -0.037, 14.405], [-4.794, 1.669, 14.428], [-9.617, 3.35, 14.398], [-7.221, 0.01, 14.376], [-12.059, 1.655, 14.404], [-3.623, 0.011, 14.457], [-1.192, 1.666, 14.456], [-6.026, 3.326, 14.459], [-10.835, -0.002, 14.481], [-8.44, 1.675, 14.468], [-13.23, 3.332, 14.462], [-2.403, 0.845, 13.098], [-14.453, 2.492, 13.098], [-4.823, 4.169, 13.094], [-9.638, 0.843, 13.093], [-7.221, 2.501, 13.093], [-12.034, 4.162, 13.098], [-3.612, 2.506, 13.047], [-1.209, 4.165, 13.038], [-6.008, 0.844, 13.043], [-10.838, 2.5, 13.05], [-8.426, 4.176, 13.033], [-13.25, 0.824, 13.044], [-2.408, 3.336, 11.539], [-14.446, 5.004, 11.539], [-4.816, 1.668, 11.539], [-9.631, 3.336, 11.539], [-7.223, 0.0, 11.539], [-12.039, 1.668, 11.539], [-3.612, 5.004, 11.493], [-1.204, 1.668, 11.493], [-6.019, 3.336, 11.493], [-10.835, 0.0, 11.493], [-8.427, 1.668, 11.493], [-13.243, 3.336, 11.493], [-2.408, 0.834, 9.962], [-14.446, 2.502, 9.962], [-4.816, 4.17, 9.962], [-9.631, 0.834, 9.962], [-7.223, 2.502, 9.962], [-12.039, 4.17, 9.962], [-3.612, 2.502, 9.999], [-1.204, 4.17, 9.999], [-6.019, 0.834, 9.999], [-10.835, 2.502, 9.999], [-8.427, 4.17, 9.999], [-13.243, 0.834, 9.999], [-2.408, 3.336, 8.401], [-14.446, 5.004, 8.401], [-4.816, 1.668, 8.401], [-9.631, 3.336, 8.401], [-7.223, 5.004, 8.401], [-12.039, 1.668, 8.401], [-3.612, 0.0, 8.464], [-1.204, 1.668, 8.464], [-6.019, 3.336, 8.464], [-10.835, 0.0, 8.464], [-8.427, 1.668, 8.464], [-13.243, 3.336, 8.464], [-2.408, 0.834, 7.128], [-14.446, 2.502, 7.128], [-4.816, 4.17, 7.128], [-9.631, 0.834, 7.128], [-7.223, 2.502, 7.128], [-12.039, 4.17, 7.128], [-3.612, 2.502, 6.984], [-1.204, 4.17, 6.984], [-6.019, 0.834, 6.984], [-10.835, 2.502, 6.984], [-8.427, 4.17, 6.984], [-13.243, 0.834, 6.984]]}}, {"contact_thickness": "7 planes", "contact_strains": [-0.0129, -0.0328], "area_A2": 72.3, "weight": 0.5, "values": {"electron_barrier_eV": -0.047, "hole_barrier_eV": 2.424, "work_function_of_slab_underside_eV": 3.14, "vacuum_level_change_on_adding_sheet_eV": 0.266, "rigid_work_of_separation_J_per_m2": 0.743, "spacing_between_outer_planes_A": 2.653}, "largest_force_eV_per_A": 0.035, "structure_from_learned_potential": {"cell_A": [[0.0, 5.004, 0.0], [-14.446, 0.0, 0.0], [0.0, 0.0, 32.567]], "symbols": ["Mo", "N", "Si", "N", "N", "Si", "N", "Mo", "N", "Si", "N", "N", "Si", "N", "Mo", "N", "Si", "N", "N", "Si", "N", "Mo", "N", "Si", "N", "N", "Si", "N", "Mo", "N", "Si", "N", "N", "Si", "N", "Mo", "N", "Si", "N", "N", "Si", "N", "Mo", "N", "Si", "N", "N", "Si", "N", "Mo", "N", "Si", "N", "N", "Si", "N", "Mo", "N", "Si", "N", "N", "Si", "N", "Mo", "N", "Si", "N", "N", "Si", "N", "Ti", "Ti", "Ti", "Ti", "Ti", "Ti", "N", "N", "N", "N", "N", "N", "Ti", "Ti", "Ti", "Ti", "Ti", "Ti", "N", "N", "N", "N", "N", "N", "Ti", "Ti", "Ti", "Ti", "Ti", "Ti", "N", "N", "N", "N", "N", "N", "Ti", "Ti", "Ti", "Ti", "Ti", "Ti", "N", "N", "N", "N", "N", "N", "Ti", "Ti", "Ti", "Ti", "Ti", "Ti", "N", "N", "N", "N", "N", "N", "Ti", "Ti", "Ti", "Ti", "Ti", "Ti", "N", "N", "N", "N", "N", "N", "Ti", "Ti", "Ti", "Ti", "Ti", "Ti", "N", "N", "N", "N", "N", "N"], "positions_A": [[-20.948, 3.454, 22.07], [-20.947, 5.125, 23.326], [-20.947, 5.124, 25.062], [-19.502, 4.29, 25.565], [-20.974, 5.119, 20.814], [-20.936, 5.121, 19.128], [-19.51, 4.297, 18.618], [-22.392, 5.965, 22.067], [-22.392, 7.629, 23.323], [-22.392, 7.626, 25.061], [-20.947, 6.793, 25.564], [-22.377, 7.65, 20.765], [-22.381, 7.624, 19.049], [-20.924, 6.768, 18.553], [-18.058, 3.464, 22.066], [-18.059, 5.127, 23.324], [-18.058, 5.125, 25.062], [-16.613, 4.291, 25.567], [-18.026, 5.141, 20.757], [-18.052, 5.124, 19.027], [-16.583, 4.26, 18.495], [-19.497, 5.955, 22.062], [-19.503, 7.628, 23.325], [-19.502, 7.626, 25.061], [-18.058, 6.793, 25.566], [-19.498, 7.618, 20.808], [-19.506, 7.642, 19.115], [-18.07, 6.825, 18.488], [-15.165, 3.45, 22.072], [-15.168, 5.124, 23.329], [-15.168, 5.124, 25.064], [-13.723, 4.29, 25.567], [-15.185, 5.103, 20.828], [-15.173, 5.131, 19.147], [-13.75, 4.335, 18.527], [-16.617, 5.957, 22.074], [-16.615, 7.627, 23.328], [-16.614, 7.627, 25.064], [-15.168, 6.793, 25.567], [-16.636, 7.631, 20.807], [-16.604, 7.616, 19.116], [-15.158, 6.784, 18.654], [-12.28, 3.46, 22.073], [-12.279, 5.126, 23.325], [-12.279, 5.125, 25.063], [-10.834, 4.291, 25.565], [-12.285, 5.136, 20.781], [-12.271, 5.118, 19.076], [-10.82, 4.26, 18.611], [-13.721, 5.963, 22.064], [-13.723, 7.628, 23.326], [-13.723, 7.626, 25.063], [-12.278, 6.793, 25.567], [-13.69, 7.645, 20.775], [-13.72, 7.64, 19.059], [-12.258, 6.786, 18.463], [-9.385, 3.456, 22.063], [-9.389, 5.126, 23.324], [-9.389, 5.124, 25.061], [-7.944, 4.29, 25.565], [-9.367, 5.125, 20.789], [-9.391, 5.136, 19.084], [-7.94, 4.31, 18.446], [-10.833, 5.953, 22.07], [-10.834, 7.626, 23.328], [-10.834, 7.626, 25.063], [-9.388, 6.792, 25.566], [-10.859, 7.611, 20.828], [-10.833, 7.623, 19.146], [-9.411, 6.815, 18.587], [-2.414, 3.378, 15.972], [0.056, -0.026, 15.996], [-4.799, 1.658, 15.967], [-9.634, 3.318, 15.968], [-7.246, -0.023, 15.979], [-12.064, 1.671, 16.034], [-3.628, -0.003, 16.034], [-1.224, 1.677, 16.014], [-6.01, 3.331, 16.026], [-10.834, 0.018, 16.014], [-8.404, 1.657, 16.017], [-13.235, 3.312, 16.015], [-2.396, 0.843, 14.658], [-14.457, 2.486, 14.654], [-4.823, 4.168, 14.647], [-9.635, 0.835, 14.654], [-7.214, 2.494, 14.652], [-12.027, 4.172, 14.652], [-3.605, 2.506, 14.62], [-1.188, 4.177, 14.629], [-6.021, 0.827, 14.623], [-10.841, 2.495, 14.625], [-8.434, 4.158, 14.617], [-13.235, 0.83, 14.615], [-2.408, 3.336, 13.1], [-14.446, 5.004, 13.1], [-4.816, 1.668, 13.1], [-9.631, 3.336, 13.1], [-7.223, 0.0, 13.1], [-12.039, 1.668, 13.1], [-3.612, 5.004, 13.055], [-1.204, 1.668, 13.055], [-6.019, 3.336, 13.055], [-10.835, 0.0, 13.055], [-8.427, 1.668, 13.055], [-13.243, 3.336, 13.055], [-2.408, 0.834, 11.541], [-14.446, 2.502, 11.541], [-4.816, 4.17, 11.541], [-9.631, 0.834, 11.541], [-7.223, 2.502, 11.541], [-12.039, 4.17, 11.541], [-3.612, 2.502, 11.546], [-1.204, 4.17, 11.546], [-6.019, 0.834, 11.546], [-10.835, 2.502, 11.546], [-8.427, 4.17, 11.546], [-13.243, 0.834, 11.546], [-2.408, 3.336, 9.995], [-14.446, 5.004, 9.995], [-4.816, 1.668, 9.995], [-9.631, 3.336, 9.995], [-7.223, 5.004, 9.995], [-12.039, 1.668, 9.995], [-3.612, 0.0, 10.037], [-1.204, 1.668, 10.037], [-6.019, 3.336, 10.037], [-10.835, 0.0, 10.037], [-8.427, 1.668, 10.037], [-13.243, 3.336, 10.037], [-2.408, 0.834, 8.45], [-14.446, 2.502, 8.45], [-4.816, 4.17, 8.45], [-9.631, 0.834, 8.45], [-7.223, 2.502, 8.45], [-12.039, 4.17, 8.45], [-3.612, 2.502, 8.484], [-1.204, 4.17, 8.484], [-6.019, 0.834, 8.484], [-10.835, 2.502, 8.484], [-8.427, 4.17, 8.484], [-13.243, 0.834, 8.484], [-2.408, 3.336, 7.164], [0.0, 0.0, 7.164], [-4.816, 1.668, 7.164], [-9.631, 3.336, 7.164], [-7.223, 0.0, 7.164], [-12.039, 1.668, 7.164], [-3.612, 5.004, 7.0], [-1.204, 1.668, 7.0], [-6.019, 3.336, 7.0], [-10.835, 0.0, 7.0], [-8.427, 1.668, 7.0], [-13.243, 3.336, 7.0]]}, "structure_after_dft": {"cell_A": [[0.0, 5.004, 0.0], [-14.446, 0.0, 0.0], [0.0, 0.0, 32.567]], "symbols": ["Mo", "N", "Si", "N", "N", "Si", "N", "Mo", "N", "Si", "N", "N", "Si", "N", "Mo", "N", "Si", "N", "N", "Si", "N", "Mo", "N", "Si", "N", "N", "Si", "N", "Mo", "N", "Si", "N", "N", "Si", "N", "Mo", "N", "Si", "N", "N", "Si", "N", "Mo", "N", "Si", "N", "N", "Si", "N", "Mo", "N", "Si", "N", "N", "Si", "N", "Mo", "N", "Si", "N", "N", "Si", "N", "Mo", "N", "Si", "N", "N", "Si", "N", "Ti", "Ti", "Ti", "Ti", "Ti", "Ti", "N", "N", "N", "N", "N", "N", "Ti", "Ti", "Ti", "Ti", "Ti", "Ti", "N", "N", "N", "N", "N", "N", "Ti", "Ti", "Ti", "Ti", "Ti", "Ti", "N", "N", "N", "N", "N", "N", "Ti", "Ti", "Ti", "Ti", "Ti", "Ti", "N", "N", "N", "N", "N", "N", "Ti", "Ti", "Ti", "Ti", "Ti", "Ti", "N", "N", "N", "N", "N", "N", "Ti", "Ti", "Ti", "Ti", "Ti", "Ti", "N", "N", "N", "N", "N", "N", "Ti", "Ti", "Ti", "Ti", "Ti", "Ti", "N", "N", "N", "N", "N", "N"], "positions_A": [[-20.958, 3.452, 22.102], [-20.957, 5.123, 23.341], [-20.957, 5.122, 25.075], [-19.512, 4.288, 25.571], [-20.97, 5.118, 20.868], [-20.95, 5.12, 19.16], [-19.522, 4.291, 18.667], [-22.402, 5.962, 22.099], [-22.403, 7.626, 23.339], [-22.402, 7.624, 25.074], [-20.957, 6.79, 25.571], [-22.394, 7.636, 20.836], [-22.395, 7.62, 19.104], [-20.943, 6.773, 18.622], [-18.069, 3.459, 22.099], [-18.068, 5.123, 23.34], [-18.068, 5.122, 25.076], [-16.623, 4.288, 25.572], [-18.052, 5.13, 20.83], [-18.07, 5.118, 19.088], [-16.61, 4.261, 18.581], [-19.509, 5.953, 22.097], [-19.512, 7.623, 23.341], [-19.512, 7.624, 25.075], [-18.068, 6.79, 25.573], [-19.51, 7.619, 20.864], [-19.52, 7.636, 19.149], [-18.083, 6.809, 18.574], [-15.176, 3.448, 22.101], [-15.177, 5.12, 23.341], [-15.178, 5.122, 25.075], [-13.733, 4.288, 25.571], [-15.189, 5.109, 20.875], [-15.189, 5.123, 19.169], [-13.757, 4.315, 18.606], [-16.627, 5.955, 22.104], [-16.625, 7.625, 23.342], [-16.623, 7.624, 25.076], [-15.178, 6.79, 25.571], [-16.637, 7.624, 20.864], [-16.622, 7.611, 19.152], [-15.178, 6.782, 18.694], [-12.29, 3.457, 22.1], [-12.291, 5.124, 23.339], [-12.289, 5.122, 25.074], [-10.844, 4.288, 25.569], [-12.294, 5.13, 20.844], [-12.288, 5.115, 19.12], [-10.838, 4.269, 18.666], [-13.733, 5.959, 22.096], [-13.732, 7.624, 23.339], [-13.733, 7.624, 25.075], [-12.288, 6.79, 25.571], [-13.715, 7.632, 20.839], [-13.738, 7.631, 19.107], [-12.28, 6.785, 18.551], [-9.398, 3.453, 22.095], [-9.398, 5.121, 23.338], [-9.399, 5.122, 25.073], [-7.955, 4.288, 25.571], [-9.387, 5.121, 20.852], [-9.404, 5.132, 19.129], [-7.951, 4.302, 18.551], [-10.844, 5.952, 22.099], [-10.844, 7.623, 23.339], [-10.844, 7.624, 25.073], [-9.399, 6.79, 25.57], [-10.859, 7.613, 20.87], [-10.847, 7.62, 19.16], [-9.414, 6.804, 18.65], [-2.402, 3.372, 15.934], [0.031, -0.018, 15.931], [-4.804, 1.669, 15.936], [-9.638, 3.327, 15.924], [-7.249, -0.02, 15.934], [-12.048, 1.676, 15.974], [-3.623, 0.003, 16.005], [-1.216, 1.674, 15.983], [-6.013, 3.334, 15.997], [-10.832, 0.012, 15.981], [-8.412, 1.663, 15.988], [-13.24, 3.324, 15.98], [-2.404, 0.845, 14.611], [-14.453, 2.492, 14.61], [-4.82, 4.173, 14.61], [-9.634, 0.838, 14.609], [-7.215, 2.494, 14.607], [-12.031, 4.172, 14.609], [-3.608, 2.509, 14.58], [-1.196, 4.178, 14.573], [-6.023, 0.83, 14.584], [-10.842, 2.497, 14.578], [-8.434, 4.162, 14.569], [-13.235, 0.837, 14.578], [-2.408, 3.336, 13.071], [-14.446, 5.004, 13.071], [-4.816, 1.668, 13.071], [-9.631, 3.336, 13.071], [-7.223, 0.0, 13.071], [-12.039, 1.668, 13.071], [-3.612, 5.004, 13.02], [-1.204, 1.668, 13.02], [-6.019, 3.336, 13.02], [-10.835, 0.0, 13.02], [-8.427, 1.668, 13.02], [-13.243, 3.336, 13.02], [-2.408, 0.834, 11.518], [-14.446, 2.502, 11.518], [-4.816, 4.17, 11.518], [-9.631, 0.834, 11.518], [-7.223, 2.502, 11.518], [-12.039, 4.17, 11.518], [-3.612, 2.502, 11.52], [-1.204, 4.17, 11.52], [-6.019, 0.834, 11.52], [-10.835, 2.502, 11.52], [-8.427, 4.17, 11.52], [-13.243, 0.834, 11.52], [-2.408, 3.336, 9.977], [-14.446, 5.004, 9.977], [-4.816, 1.668, 9.977], [-9.631, 3.336, 9.977], [-7.223, 5.004, 9.977], [-12.039, 1.668, 9.977], [-3.612, 0.0, 10.017], [-1.204, 1.668, 10.017], [-6.019, 3.336, 10.017], [-10.835, 0.0, 10.017], [-8.427, 1.668, 10.017], [-13.243, 3.336, 10.017], [-2.408, 0.834, 8.434], [-14.446, 2.502, 8.434], [-4.816, 4.17, 8.434], [-9.631, 0.834, 8.434], [-7.223, 2.502, 8.434], [-12.039, 4.17, 8.434], [-3.612, 2.502, 8.475], [-1.204, 4.17, 8.475], [-6.019, 0.834, 8.475], [-10.835, 2.502, 8.475], [-8.427, 4.17, 8.475], [-13.243, 0.834, 8.475], [-2.408, 3.336, 7.138], [0.0, 0.0, 7.138], [-4.816, 1.668, 7.138], [-9.631, 3.336, 7.138], [-7.223, 0.0, 7.138], [-12.039, 1.668, 7.138], [-3.612, 5.004, 7.001], [-1.204, 1.668, 7.001], [-6.019, 3.336, 7.001], [-10.835, 0.0, 7.001], [-8.427, 1.668, 7.001], [-13.243, 3.336, 7.001]]}}], "notes_on_the_results": {"notes": ["in the slab's own method the sheet's conduction edge lies at −0.12 eV from the Fermi level, so with 0.1 eV of smearing electrons enter that band and hold the Fermi level there; the electron barrier uses HSE06's edge with its spin–orbit shift, which lies at +0.07 eV from that one"]}, "run_times": ["starting structure from the learned potential PET-MAD, 2 runs (142 to 154 atoms): 115 to 144 s each on 16 vCPUs (AMD EPYC).", "r²SCAN+rVV10 relaxation in our DFT code, 2 runs (142 to 154 atoms): 754 to 1,224 s each on 60 vCPUs (AMD EPYC).", "r²SCAN+rVV10 single point in our DFT code, 2 runs (142 to 154 atoms): 186 to 269 s each on 60 vCPUs (AMD EPYC).", "r²SCAN+rVV10 single points on the whole and its two parts in our DFT code, 2 runs (142 to 154 atoms): 159 to 188 s each on 60 vCPUs (AMD EPYC)."]}